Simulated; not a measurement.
{"material": "amorphous Al₇₉Y₂₁ oxide", "family": "amorphous high-κ oxides", "design": {"base": "Al", "second": "Y", "second_percent": 21, "third": null, "third_percent": 0, "fourth": null, "fourth_percent": 0, "nitrogen": 0}, "nominal_atomic_percent": {"Al": 31.6, "O": 60.0, "Y": 8.4}, "method": "One cell of this glass, which learned potentials quenched from the melt and DFT then relaxed. One cell's values scatter about the glass's. Springs kept the hot anions from pairing. So fast a quench leaves more disorder than a real glass has, and the composition may really crystallise or unmix. VASP then calculated the cells in r²SCAN+rVV10 at one k-point, without spin. A learned potential proposes how the ions follow a strain or a field, and directions in which it slides are pinned. That can leave one cell's modulus a fifth too high. The moduli are Voigt's averages, an upper bound. Neighbours are counted within 1.32 times the cation's usual distance to its three nearest anions, and their means are over the cations. The mean bond length averages each kind of bond's median. The formation energy is from the elements' crystals and molecules, with no correction. The electrons' responses are plain r²SCAN's. The spectrum is of independent electrons on a finer mesh, with the empty bands raised by HSE06's shift. Tauc's line is fitted where α is 30,000 to 200,000 per cm, and no gap is given where it ends well below the cells' lowest transitions. The index is at 633 nm, from ε∞ in a finite field, with that spectrum's dispersion.", "check_against_measurements": {"summary": "Against measurements on dense films and bulk glasses of oxides and oxynitrides, this method's mean error, and its root-mean-square error in a change, were: density 1% low and 5% (45 cases); Young's modulus 18% low and 21% (29 cases); index 1% high and 3% (34 cases); dielectric constant κ 3% low and 37% (76 cases); Tauc gap 13% low and 23% (31 cases, and 1 with no value). Over amorphous materials of all sorts, they were 1% high and 2% for 50 bond lengths, and 1% high and 13% for 53 coordination numbers. No formation energy or thermal conductivity was compared.", "properties": {"density": {"bar": "met", "least_change_taken_as_resolved": "12%"}, "Young's modulus": {"bar": "missed, with an error in a change of 21% (23% among films), against a bar of 11% and 64% for predicting no change", "least_change_taken_as_resolved": "26%"}, "refractive index": {"bar": "missed, with an error in a change of 4.1% among films, against a bar of 3.5% and 19% for predicting no change", "least_change_taken_as_resolved": "7%"}, "dielectric constant κ": {"bar": "missed, with an error in a change of 37% (45% among films), against a bar of 15% and 90% for predicting no change", "least_change_taken_as_resolved": "57%"}, "Tauc gap": {"bar": "missed, with an error in a change of 23%, against a bar of 9% and 39% for predicting no change", "least_change_taken_as_resolved": "26%"}, "mean bond length": {"bar": "missed, with an error in a change of 2.7% among films, against a bar of 2% and 22% for predicting no change", "least_change_taken_as_resolved": "4%"}, "mean coordination number": {"bar": "missed, with an error in a change of 13% (15% among films), against a bar of 10% and 69% for predicting no change", "least_change_taken_as_resolved": "17%"}}}, "atoms_in_the_cell": {"Al": 32, "O": 60, "Y": 8}, "density_g_per_cm3": 3.67, "youngs_modulus_gpa": 150.104, "mean_coordination": 5.025, "mean_bond_length_angstrom": 1.966, "formation_energy_ev_per_atom": -3.369, "bulk_modulus_gpa": 116.892, "shear_modulus_gpa": 58.362, "failures": [], "structure_from_the_learned_potential": {"cubic_cell_side_angstrom": 10.473, "positions_angstrom": {"Al": [[4.184, 8.213, 7.145], [9.916, 3.44, 10.2], [1.122, 4.266, 2.064], [3.643, 7.825, 4.05], [7.107, 4.753, 8.85], [9.363, 0.513, 1.529], [9.896, 9.723, 9.504], [1.201, 5.672, 9.228], [10.182, 7.839, 7.674], [9.915, 4.036, 4.162], [8.628, 0.102, 6.993], [3.057, 6.516, 1.209], [4.228, 1.718, 4.52], [8.079, 1.818, 9.337], [6.215, 6.626, 0.714], [6.341, 10.389, 2.825], [9.132, 1.059, 3.962], [4.49, 4.023, 1.939], [4.744, 9.47, 10.359], [0.418, 3.169, 7.226], [7.595, 7.511, 3.34], [3.951, 4.283, 9.558], [6.287, 8.459, 5.52], [5.212, 1.709, 0.503], [7.901, 3.249, 6.252], [8.215, 6.124, 6.007], [3.069, 4.688, 4.248], [2.149, 8.824, 9.01], [6.762, 2.778, 3.528], [1.634, 1.572, 3.051], [1.788, 6.091, 6.481], [3.096, 2.692, 6.878]], "O": [[6.37, 1.786, 9.668], [8.026, 0.43, 2.687], [1.576, 5.394, 4.859], [8.346, 0.051, 8.925], [5.103, 9.209, 8.489], [3.204, 8.514, 10.392], [2.746, 4.976, 2.314], [6.056, 3.063, 1.934], [1.161, 7.368, 8.726], [9.666, 3.306, 5.961], [8.266, 3.602, 9.406], [10.184, 5.115, 2.603], [9.507, 0.385, 5.47], [1.547, 1.94, 6.626], [5.404, 0.128, 1.367], [0.68, 7.49, 6.191], [9.316, 5.543, 4.869], [7.235, 6.189, 9.79], [1.25, 7.115, 1.464], [9.128, 1.795, 0.381], [1.051, 4.875, 7.604], [9.864, 9.512, 0.837], [2.669, 0.909, 4.312], [9.225, 8.003, 3.06], [9.315, 8.041, 9.374], [6.03, 8.285, 0.215], [1.022, 3.166, 3.521], [1.181, 10.13, 9.672], [0.926, 3.189, 0.745], [4.128, 0.667, 9.801], [6.568, 3.593, 5.097], [6.505, 8.891, 3.693], [7.043, 6.871, 4.917], [4.013, 3.101, 0.475], [4.006, 3.255, 3.551], [8.626, 7.318, 7.121], [5.83, 7.357, 7.01], [4.813, 5.614, 1.054], [3.685, 7.857, 2.295], [2.736, 9.298, 7.428], [8.592, 2.744, 3.724], [0.083, 2.522, 8.802], [2.339, 0.919, 1.605], [0.055, 0.725, 2.921], [3.113, 3.094, 8.555], [7.739, 1.802, 7.286], [7.526, 4.839, 7.075], [5.832, 1.218, 3.926], [7.088, 9.703, 6.587], [3.355, 6.625, 7.073], [4.374, 1.622, 6.3], [10.254, 5.236, 10.134], [4.15, 6.13, 4.396], [1.974, 8.624, 4.078], [3.448, 4.082, 5.928], [10.19, 9.651, 7.549], [2.744, 5.518, 10.065], [4.49, 8.729, 5.382], [5.373, 4.579, 8.576], [7.407, 6.519, 1.951]], "Y": [[1.397, 10.099, 5.866], [5.578, 0.764, 7.872], [1.876, 9.228, 1.732], [2.087, 1.694, 10.015], [9.482, 6.974, 0.908], [0.37, 6.985, 3.949], [5.205, 5.349, 6.276], [7.143, 8.155, 8.645]]}}, "structure_relaxed_by_dft": {"cubic_cell_side_angstrom": 10.467, "positions_angstrom": {"Al": [[4.181, 8.204, 7.146], [9.904, 3.434, 10.2], [1.123, 4.275, 2.048], [3.648, 7.825, 4.049], [7.103, 4.749, 8.841], [9.361, 0.509, 1.534], [9.891, 9.714, 9.508], [1.2, 5.665, 9.219], [10.175, 7.837, 7.669], [9.918, 4.044, 4.155], [8.625, 0.106, 6.993], [3.064, 6.527, 1.19], [4.227, 1.724, 4.512], [8.072, 1.816, 9.333], [6.216, 6.624, 0.714], [6.337, 10.387, 2.828], [9.128, 1.062, 3.966], [4.488, 4.027, 1.931], [4.735, 9.457, 10.361], [0.414, 3.166, 7.22], [7.585, 7.501, 3.346], [3.947, 4.274, 9.546], [6.287, 8.455, 5.524], [5.197, 1.702, 0.499], [7.902, 3.251, 6.243], [8.209, 6.122, 6.007], [3.06, 4.686, 4.235], [2.15, 8.805, 9.011], [6.762, 2.79, 3.522], [1.638, 1.579, 3.043], [1.788, 6.081, 6.472], [3.093, 2.689, 6.871]], "O": [[6.363, 1.77, 9.667], [8.022, 0.433, 2.688], [1.564, 5.385, 4.851], [8.347, 0.051, 8.918], [5.096, 9.196, 8.493], [3.205, 8.475, 10.389], [2.749, 4.98, 2.305], [6.052, 3.069, 1.93], [1.155, 7.36, 8.722], [9.668, 3.31, 5.948], [8.246, 3.601, 9.429], [10.176, 5.118, 2.59], [9.507, 0.38, 5.471], [1.544, 1.93, 6.631], [5.394, 0.125, 1.372], [0.683, 7.482, 6.191], [9.304, 5.546, 4.862], [7.227, 6.19, 9.779], [1.252, 7.107, 1.461], [9.124, 1.786, 0.384], [1.053, 4.867, 7.597], [9.86, 9.5, 0.846], [2.67, 0.912, 4.305], [9.212, 8.009, 3.066], [9.313, 8.032, 9.371], [6.033, 8.285, 0.223], [1.028, 3.174, 3.51], [1.183, 10.11, 9.676], [0.93, 3.186, 0.736], [4.113, 0.655, 9.799], [6.568, 3.597, 5.094], [6.505, 8.891, 3.701], [7.03, 6.863, 4.918], [4.014, 3.1, 0.47], [3.997, 3.254, 3.54], [8.616, 7.332, 7.104], [5.83, 7.352, 7.01], [4.811, 5.618, 1.046], [3.689, 7.858, 2.295], [2.734, 9.288, 7.43], [8.591, 2.748, 3.718], [0.059, 2.517, 8.79], [2.344, 0.916, 1.599], [0.057, 0.735, 2.922], [3.105, 3.086, 8.549], [7.749, 1.81, 7.289], [7.536, 4.835, 7.076], [5.833, 1.229, 3.922], [7.081, 9.706, 6.585], [3.354, 6.617, 7.067], [4.372, 1.622, 6.293], [10.25, 5.226, 10.127], [4.141, 6.128, 4.387], [1.978, 8.622, 4.076], [3.438, 4.076, 5.915], [10.188, 9.649, 7.553], [2.745, 5.515, 10.047], [4.49, 8.723, 5.384], [5.371, 4.561, 8.561], [7.4, 6.507, 1.957]], "Y": [[1.392, 10.1, 5.866], [5.569, 0.759, 7.868], [1.872, 9.221, 1.75], [2.078, 1.683, 10.001], [9.476, 6.958, 0.913], [0.367, 6.991, 3.946], [5.202, 5.346, 6.262], [7.145, 8.162, 8.646]]}}, "run_times": ["melt and quench on the learned potential PET-MAD-S 1.6, 6 runs (100 atoms): 3,110 to 4,288 s each on 4 vCPUs (AMD EPYC, Intel Xeon).", "r²SCAN+rVV10 relaxation in VASP, 6 runs (100 atoms): 208 to 643 s each on 16 vCPUs (AMD EPYC, Intel Xeon).", "r²SCAN response to a field in VASP, 4 runs (100 atoms): 832 to 1,912 s each on 16 vCPUs (AMD EPYC, Intel Xeon).", "r²SCAN+rVV10 force constants in VASP, 4 runs (100 atoms): 391 to 484 s each on 16 vCPUs (AMD EPYC, Intel Xeon).", "r²SCAN+rVV10 elastic constants in VASP, 6 runs (100 atoms): 559 to 1,022 s each on 16 vCPUs (AMD EPYC, Intel Xeon).", "HSE06 levels in VASP, 4 runs (100 atoms): 124 to 392 s each on 16 vCPUs (AMD EPYC, Intel Xeon).", "r²SCAN optical spectrum in VASP, 4 runs (100 atoms): 426 to 762 s each on 16 vCPUs (AMD EPYC)."]}